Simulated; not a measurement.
{"stack_from_the_bottom_up": "NiAl(110) | about 7.5 Si atoms per nm² | NiAl(110)", "subject": "The electrical resistance and the adhesion of a join that holds foreign atoms, such as an etch, a precursor or the air leaves, as at the floor of a via in a chip's wiring.", "series": ["Conductors on both sides of about 7.5 Si atoms per nm² (what changes is the conductor)", "About 7.5 foreign atoms per nm² between two crystals of NiAl(110) (what changes is their element)"], "method": {"structure": "Plane-wave PAW r²SCAN in our DFT code, at 0 K, with a smooth cutoff centred on 480 eV and no spin–orbit coupling. The slab has 106 atoms and 58 Å², with vacuum beyond it and a dipole correction. Its crystals share one plane lattice, at which each bulk was relaxed along the normal. Each lead's outer planes keep that bulk's spacing, and the upper ones move as one block. The rest was relaxed with 12 k-points in the plane and 0.2 eV of Gaussian smearing, without spin.", "search": "The learned potentials PET-MAD-XS and PET-MAD proposed forms, in 2,475 relaxations and short anneals. Those varied each crystal's translation and twin, the foreign atoms' places, those of a compound's unlike atoms, and the number of each lead's atoms at its face (by whole formula units), which come from or go to its bulk. The first, independent searches ended 0.10, 0.12, 0.23 and 0.29 J/m² over PET-MAD's lowest, and others went on from their forms, so a lower one may well exist. r²SCAN relaxed 14 forms, and the lowest that kept both leads' crystals whole is given. The faces, their orientation and the repeat were chosen, and the foreign atoms were kept at the join and from forming a gas's molecules, so their loss wasn't tried.", "resistance": "Landauer transmission at zero bias between two semi-infinite perfect crystals, from plane-wave PAW DFT in our DFT code, in r²SCAN, PBEsol and LAK (the meta-GGA of Lebeda, Aschebrock and Kümmel), all on one structure. The junction's potential comes from a slab of 206 atoms, with about 15 Å or more of each crystal, k-points that span 38 Å or more, a Gaussian smearing of 0.1 eV and no search for lower electronic states. Each crystal's potential comes from a bulk run of its own. The plane waves fade out smoothly around 480 eV in r²SCAN, 360 eV in PBEsol and 570 eV in LAK. The conductance per area, G, is averaged over the electrons' energies at 300 K, with the atoms at rest, and is summed over 86 inequivalent k-points in r²SCAN, on a fixed mesh of 14×12. With G₁ and G₂ the perfect crystals' ballistic conductances, the specific resistance is 1/G − (1/G₁ + 1/G₂)/2, a formula that takes the arriving electrons' directions to be randomised. 1 fΩ m² is 10⁻¹⁵ Ω m².", "adhesion": "The work of separation is the least that was found for a cut at the join, with the foreign atoms free to take any place on either face, so a fast crack may need more. The leads' atoms only relax after each such move, though that can rebuild a face. None comes from or goes to the bulk on parting, so the faces keep any vacancies of the join. The potentials relaxed 689 partings, and r²SCAN their best 6. Those came from two independent searches, whose works agreed within 0.01 J/m². They tried other places for the foreign atoms only in cuts that ran among them or within about a plane of the nearest, though then from any depth, and only relaxed the other cuts. Each half keeps the stack's plane lattice, and was shaken and relaxed by r²SCAN, with no other search for reconstructions. The energies are single points with 30 k-points and 0.15 eV of smearing, extrapolated to none, each with a search for lower electronic states, which tries other magnetic orders in r²SCAN only. PBEsol and RPBE use r²SCAN's structures, scaled evenly to their own mean volume of the two leads."}, "checks_and_errors": {"resistance": "This method missed its lab check. On sharp joins of 27 pairs of elemental metals, the main method differed from the resistances measured in cold, mostly sputtered multilayers by a factor of 1.8 on average, with 16 too high, and several off by over threefold. A magnet counted by a quarter of the sum of its two spins' resistances. Without the 4 pairs that mix most in those samples the mean factor was 1.6. Where two pairs' measurements differ by over 75%, it ordered them rightly 83% of the time. Through a layer of h-BN it was many orders of magnitude under the one measurement, whose transferred sheet may not have been in clean contact. We found no usable measurement for a conducting liner, a residue or a compound's join. As a second code, SIESTA with TBtrans repeated 88 of our smaller junctions in PBEsol, on the same structures and by the same formula. Of those, 53 had a liner or residue, and 81 were drawn at random. It gave no result on 2 more. It hadn't finished 2 more. Our DFT code's whole resistance differed from SIESTA's by a median 1.9%, and by at most 17%.", "adhesion": "Works of adhesion missed our lab check, on 12 similar pairs, nearly all with Cu. Clean cells at 0 K differed from the measurements, most of which were made hot, by 99% of their size on average (10 too high).", "our_tests_of_these_stacks": "In 12 stacks, longer leads with refined k-points moved the resistance by under 4%, but by 9% through graphene. In eight, denser k-points moved the work by under 1%. The structure is far less sure. Nearly tied forms have differed twofold in resistance. In ten such joins a repeat of 1.6 to 2 times the area, with nearly the same amount, changed the resistance by a median 11% and by up to 33%. It changed the work by a median 11% and by up to 43%, except that the weakest join's doubled. Those changes include any misses of the searches. In 12 drawn at random, a search of twice the effort from another seed ended over 0.01 J/m² lower twice and higher twice, by up to 0.09 J/m² (about 4% of a typical work). ", "limits": "A join with foreign atoms is in the lowest form that was found with the conductors' faces free to rearrange, and not as a process would leave it. Leads of one conductor are aligned or twinned, so their clean join has no ordinary grain boundary and little or no resistance, whereas two conductors' has its own. The repeat is too small for wide islands. Semilocal functionals can make an oxide or a halide conduct too well."}, "layers_in_r²SCAN": {"lower NiAl": {"crystal": "CsCl type", "surface_cells": 5, "principal_strains_in_the_plane_percent": [0.0, 0.0], "strain_along_the_normal_percent": 0.0}, "Si": {"atoms": {"Si": 4}, "atoms_per_nm2": 6.9, "range_of_their_heights_A": 0.08}, "upper NiAl": {"crystal": "CsCl type", "surface_cells": 5, "principal_strains_in_the_plane_percent": [0.0, 0.0], "strain_along_the_normal_percent": 0.0, "least_angle_between_its_closest_rows_and_those_of_the_crystal_below_deg": 0}, "the_conductor's_atoms_at_the_join_beyond_two_perfect_faces": 2}, "resistance": {"by_method": {"r²SCAN": {"specific_resistance_fOhm_m2": 0.638, "conductance_per_fOhm_m2": 0.6204, "perfect_crystal's_ballistic_conductance_per_fOhm_m2": 1.03, "percent_of_channels_reflected": 39.6, "change_in_the_resistance_on_every_other_k_point_percent": -0.3}, "PBEsol": {"specific_resistance_fOhm_m2": 0.594, "conductance_per_fOhm_m2": 0.6397, "perfect_crystal's_ballistic_conductance_per_fOhm_m2": 1.03, "percent_of_channels_reflected": 38.0, "change_in_the_resistance_on_every_other_k_point_percent": 0.0}, "LAK": {"specific_resistance_fOhm_m2": 0.677, "conductance_per_fOhm_m2": 0.6051, "perfect_crystal's_ballistic_conductance_per_fOhm_m2": 1.02, "percent_of_channels_reflected": 40.9, "change_in_the_resistance_on_every_other_k_point_percent": 0.7}}, "range_across_methods_as_percent_of_their_mean": 13.1, "what_it_adds_to_a_via_of_10_by_10_nm_in_r²SCAN_ohm": 6.38}, "adhesion": {"the weakest cut": {"work_of_separation_J_m2": {"r²SCAN": 3.3, "PBEsol": 3.41, "RPBE": 2.63}, "Si_atoms_on_each_half": {"lower": 3, "upper": 1}, "outer_layers_of_each_relaxed_half_ending_at_its_face": {"lower": "5 Al + 5 Ni / 5 Al + 3 Ni / 3 Ni + 3 Si + 2 Al", "upper": "5 Al + 5 Ni / 5 Al + 5 Ni / 5 Ni + 4 Al + 1 Si"}, "work_functions_of_the_parted_faces_in_r²SCAN_eV": {"lower half": 4.78, "upper half": 4.87}}}, "the_last_work_in_two_codes_by_r²SCAN_on_the_relaxation's_k_points_J_m2": {"VASP": 3.29, "our DFT code": 3.29}, "other_low_forms": [{"r²SCAN_energy_over_the_given_form_J_m2": 0.024, "r²SCAN_specific_resistance_fOhm_m2": 0.649}, {"r²SCAN_energy_over_the_given_form_J_m2": 0.067, "r²SCAN_specific_resistance_fOhm_m2": 0.593}], "with_copper_for_comparison": {"Cu(111) | about 7.5 Si atoms per nm² | Cu(111)": {"specific_resistance_fOhm_m2": {"r²SCAN": 0.29, "PBEsol": 0.276, "LAK": 0.309}, "work_of_separation_J_m2": {"r²SCAN": 2.47, "PBEsol": 2.7, "RPBE": 1.8}, "notes": ["On parting, 8 Cu of the leads moved by over 1 Å (up to 1.5), and the work includes whatever that rebuilding gains."]}}, "bonds_and_charges_in_r²SCAN": {"Si": {"its_atoms": {"Si": {"atoms": 4, "mean_bader_charge_e": -0.05}}, "their_neighbours": {"Si-Al": {"shortest_A": 2.68, "within_2.78_A": {"for_each_atom": 1.5, "mean_A": 2.72}}, "Si-Si": {"shortest_A": 2.83}, "Si-Ni": {"shortest_A": 2.32, "within_2.89_A": {"for_each_atom": 5.5, "mean_A": 2.4}}}, "the_leads'_atoms_within_its_range_of_heights": {"Ni": {"atoms": 1, "mean_bader_charge_e": -1.54}}, "the_leads'_atoms_that_it_touches_beyond_that_range": {"Al": {"atoms": 5, "mean_bader_charge_e": 1.92}, "Ni": {"atoms": 10, "mean_bader_charge_e": -1.74}}}, "the leads' deeper relaxed planes": {"lower NiAl": {"Al": {"atoms": 10, "mean_bader_charge_e": 1.9}, "Ni": {"atoms": 10, "mean_bader_charge_e": -2.03}}, "upper NiAl": {"Ni": {"atoms": 10, "mean_bader_charge_e": -1.98}, "Al": {"atoms": 10, "mean_bader_charge_e": 1.92}}}, "net_bader_charge_e_per_nm2": {"Si": -0.4}}, "notes": ["From the bottom up, the repeat's layers of atoms around the Si are 5 Al + 5 Ni / 5 Al + 3 Ni / 4 Si + 3 Ni + 1 Al / 5 Al + 5 Ni / 5 Al + 5 Ni, with 2.0, 1.9, 1.9 and 2.0 Å between their mean heights. The plane there that the fewest bonds between the leads' atoms cross has 41% as many as in the lower crystal, counting a bond as fading from 2.55 to 2.85 Å.", "On parting, 1 Al of the leads moved by over 1 Å (up to 2.9), and the work includes whatever that rebuilding gains."], "structure": {"about": "The relaxed slab. Its first 20 atoms and its next 20 are perfect crystal, which the lower and the upper lead continue.", "cell_A": [[7.0148, 0.0, 0.0], [2.3382, 8.267, 0.0], [0.0, 0.0, 34.0]], "atoms_A": [["Al", 7.015, 2.48, 8.525], ["Al", 2.338, 5.787, 8.525], ["Al", 2.338, 0.827, 8.525], ["Al", 4.676, 4.133, 8.525], ["Al", 7.015, 7.44, 8.525], ["Ni", 4.676, 1.653, 8.525], ["Ni", 7.015, 4.96, 8.525], ["Ni", 0.0, 0.0, 8.525], ["Ni", 2.338, 3.307, 8.525], ["Ni", 4.676, 6.614, 8.525], ["Al", 5.846, 0.827, 6.5], ["Al", 1.169, 4.133, 6.5], ["Al", 3.507, 7.44, 6.5], ["Al", 3.507, 2.48, 6.5], ["Al", 5.846, 5.787, 6.5], ["Ni", 3.507, 0.0, 6.5], ["Ni", 5.846, 3.307, 6.5], ["Ni", 8.184, 6.614, 6.5], ["Ni", 1.169, 1.653, 6.5], ["Ni", 3.507, 4.96, 6.5], ["Ni", 6.998, 4.967, 24.459], ["Ni", 4.66, 1.66, 24.459], ["Ni", 4.66, 6.62, 24.459], ["Ni", 2.321, 3.313, 24.459], ["Ni", 6.998, 0.007, 24.459], ["Al", 4.66, 4.14, 24.459], ["Al", 2.321, 0.833, 24.459], ["Al", 2.321, 5.793, 24.459], ["Al", 6.998, 2.487, 24.459], ["Al", 6.998, 7.447, 24.459], ["Ni", 5.829, 3.313, 26.484], ["Ni", 3.49, 0.007, 26.484], ["Ni", 3.49, 4.967, 26.484], ["Ni", 1.152, 1.66, 26.484], ["Ni", 8.167, 6.62, 26.484], ["Al", 3.49, 2.487, 26.484], ["Al", 3.49, 7.447, 26.484], ["Al", 8.167, 4.14, 26.484], ["Al", 5.829, 0.833, 26.484], ["Al", 5.829, 5.793, 26.484], ["Al", 3.546, 7.428, 14.581], ["Al", 3.499, 2.472, 14.494], ["Al", 5.814, 5.815, 14.571], ["Al", 5.8, 0.766, 14.598], ["Al", 1.198, 4.187, 14.594], ["Ni", 8.191, 6.612, 14.588], ["Ni", 1.126, 1.723, 14.617], ["Ni", 5.885, 3.21, 14.557], ["Ni", 2.316, 3.224, 16.498], ["Al", 2.361, 5.762, 12.583], ["Al", 2.35, 0.808, 12.587], ["Al", 4.661, 4.157, 12.596], ["Al", 6.995, 7.462, 12.582], ["Al", 7.02, 2.473, 12.53], ["Ni", 7.021, 4.987, 12.625], ["Ni", 2.339, 8.235, 12.64], ["Ni", 2.313, 3.275, 12.537], ["Ni", 4.677, 6.62, 12.506], ["Ni", 4.699, 1.682, 12.536], ["Al", 8.173, 4.141, 10.547], ["Al", 3.494, 7.45, 10.542], ["Al", 3.508, 2.481, 10.532], ["Al", 5.859, 5.779, 10.542], ["Al", 5.859, 0.818, 10.549], ["Ni", 5.833, 3.303, 10.543], ["Ni", 8.185, 6.612, 10.54], ["Ni", 1.181, 1.659, 10.541], ["Ni", 3.511, 4.969, 10.553], ["Ni", 3.508, -0.005, 10.554], ["Ni", 1.163, 1.693, 18.324], ["Ni", 8.172, 6.611, 18.345], ["Ni", 5.828, 3.248, 18.395], ["Ni", 5.837, 8.247, 18.291], ["Ni", 3.457, 5.022, 18.323], ["Al", 5.859, 0.794, 18.386], ["Al", 8.13, 4.166, 18.389], ["Al", 3.493, 2.502, 18.486], ["Al", 3.462, 7.493, 18.404], ["Al", 5.848, 5.746, 18.406], ["Ni", 6.998, 0.0, 20.4], ["Ni", 6.997, 4.97, 20.403], ["Ni", 4.678, 1.652, 20.417], ["Ni", 4.657, 6.626, 20.406], ["Ni", 2.303, 3.321, 20.423], ["Al", 6.992, 7.446, 20.412], ["Al", 4.649, 4.147, 20.42], ["Al", 2.329, 0.833, 20.412], ["Al", 2.323, 5.794, 20.423], ["Al", 7.003, 2.481, 20.433], ["Ni", 8.165, 6.619, 22.454], ["Ni", 5.833, 3.327, 22.457], ["Ni", 3.497, 0.014, 22.447], ["Ni", 3.485, 4.961, 22.457], ["Ni", 1.149, 1.649, 22.453], ["Al", 5.826, 5.798, 22.431], ["Al", 3.492, 2.487, 22.434], ["Al", 3.492, 7.445, 22.433], ["Al", 8.163, 4.14, 22.44], ["Al", 5.832, 0.833, 22.438], ["Al", 4.674, 4.176, 16.397], ["Si", 7.023, 7.414, 16.426], ["Ni", 4.585, 1.644, 16.495], ["Si", 6.959, 2.515, 16.497], ["Ni", 4.684, 6.672, 16.513], ["Si", 2.329, 5.801, 16.427], ["Si", 2.296, 0.797, 16.419]]}, "run_times": ["r²SCAN relaxation of a bulk crystal, in our DFT code (2 atoms): 6 s on 8 vCPUs (AMD EPYC).", "r²SCAN relaxation of the bulk crystals on their common plane lattice, in our DFT code (2 atoms): 13 s on 16 vCPUs (AMD EPYC).", "search for the stack's forms with the learned potentials PET-MAD-XS and PET-MAD, 10 runs (106 atoms): 789 to 1,975 s each on 16 vCPUs (AMD EPYC, Intel Xeon).", "r²SCAN relaxation of the stack, in our DFT code, 14 runs (104 to 108 atoms): 86 to 308 s each on 16 vCPUs (AMD EPYC, Intel Xeon).", "r²SCAN single point of a strained bulk crystal, in our DFT code (2 atoms): 12 s on 16 vCPUs (AMD EPYC).", "r²SCAN single point, in our DFT code, 5 runs (50 to 106 atoms): 399 to 2,366 s each on 16 vCPUs (AMD EPYC, Intel Xeon).", "search for the weakest cut with the learned potentials PET-MAD-XS and PET-MAD, 2 runs (106 atoms): 180 to 198 s each on 16 vCPUs (AMD EPYC, Intel Xeon).", "r²SCAN relaxation of one of the parted halves, in our DFT code, 12 runs (40 to 66 atoms): 29 to 115 s each on 16 vCPUs (AMD EPYC, Intel Xeon).", "PBEsol relaxation of a bulk crystal, in our DFT code (2 atoms): 8 s on 8 vCPUs (AMD EPYC).", "PBEsol single point, in our DFT code, 3 runs (50 to 106 atoms): 388 to 718 s each on 16 vCPUs (Intel Xeon).", "RPBE relaxation of a bulk crystal, in our DFT code (2 atoms): 11 s on 8 vCPUs (AMD EPYC).", "RPBE single point, in our DFT code, 3 runs (50 to 106 atoms): 162 to 796 s each on 16 vCPUs (AMD EPYC, AMD EPYC 9R45, Intel Xeon).", "r²SCAN transmission in our DFT code, 3 runs (206 atoms): 64 to 75 s each on one H100.", "PBEsol transmission in our DFT code (206 atoms): 54 s on one H100.", "LAK transmission in our DFT code (206 atoms): 167 s on one H100."]}